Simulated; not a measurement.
{"formula": "Sr8As5Cl", "space_group": "I-4", "property": "relaxed structure and formation energy", "method": {"name": "r²SCAN+rVV10", "program": "dft"}, "notes": ["A learned potential took the relaxation's first steps, and DFT finished it. No distortion of lower symmetry was looked for, except any that an order of spins or orbitals brings, so the crystal may be unstable against one.", "The hull is built from a list of measured and predicted phases of these elements, in the same method. Most of those were relaxed by a learned potential and then loosely by DFT, which in a few left the potential's cell as it was.", "A label such as Sr1 counts that element's sites, in the structure's order.", "The formation energy is relative to fcc Sr (ferromagnetic in r²SCAN+rVV10, unlike the real metal; the moments lower that metal by about 8 meV per Sr atom), grey As and Cl₂ molecules.", "Our list of phases has no other structure of this formula, so none was compared.", "The gap in r²SCAN+rVV10 is typically 20 to 30% too narrow, by our tests."], "structure": {"cell": {"a": 9.406, "c": 9.428}, "sites": [["Sr", "8g", 0.0702, 0.1744, 0.3055], ["Sr", "8g", 0.0713, 0.3116, 0.9307], ["As", "2a", 0, 0, 0], ["As", "8g", 0.1319, 0.2488, 0.6189], ["Cl", "2c", 0, 0.5, 0.25]], "relaxed_in": "r²SCAN+rVV10", "before_relaxation": {"source": "a calculated one from the Alexandria database", "space_group": "I-4", "cell": {"a": 9.522, "c": 9.552}, "sites": [["Sr", "8g", 0.0683, 0.1764, 0.3074], ["Sr", "8g", 0.0695, 0.309, 0.9279], ["As", "2a", 0, 0, 0], ["As", "8g", 0.1327, 0.2486, 0.6186], ["Cl", "2c", 0, 0.5, 0.25]]}}, "values": {"formation_energy_eV_per_atom": -1.561, "energy_above_hull_meV_per_atom": 0, "cohesive_energy_eV_per_atom": 3.86, "band_gap_eV": 1.59, "gap_is_direct": true, "least_direct_gap_eV": 1.59, "density_g_per_cm3": 4.42, "volume_Å3_per_atom": 29.79, "magnetic_order": "none", "dimensions_of_bonding": 3, "is_polar": false, "nearest_neighbours_Å": {"Sr–As": 3.05, "Sr–Cl": 3.18}, "neighbours": {"Sr1": "5 As at 3.09 to 3.41 Å and 1 Cl at 3.18 Å [SrAs₅Cl octahedron, uneven bonds, angles 80 to 109°]", "Sr2": "5 As at 3.05 to 3.49 Å and 1 Cl at 3.56 Å [SrAs₅Cl octahedron, uneven bonds, angles 77 to 109°]", "As1": "8 Sr (4 at 3.08 and 4 at 3.38 Å)", "As2": "8 Sr at 3.05 to 3.49 Å", "Cl": "8 Sr (4 at 3.18 and 4 at 3.56 Å)"}, "shortest_distances_of_other_pairs_Å": {"Sr–Sr": 3.54}, "lowest_mixture_of_other_formulas": [{"formula": "Sr5As3Cl", "space_group": "P6_3/mcm", "share_of_atoms": 0.643, "formation_energy_eV_per_atom": -1.666, "structure_is_from": "OQMD"}, {"formula": "Sr3As2", "space_group": "Pnma", "share_of_atoms": 0.357, "formation_energy_eV_per_atom": -1.357, "structure_is_by_analogy": true}], "energy_above_that_mixture_meV_per_atom": -6}, "notes_on_the_results": {"notes": ["Through its 5 As and 1 Cl, each Sr shares faces with 5 Sr, edges with 6 Sr, and corners with 15 Sr (Sr–As/Cl–Sr 128 to 162°).", "The relaxed crystal is itself among the listed phases, one from Alexandria.", "No moments survive from a start with parallel spins.", "The band gap is direct, at Γ."], "on_the_method": {"known_error": "On compounds with a large volume per atom in our tests, it missed measured formation enthalpies by 0.06 eV per atom and volumes by 1.7% on average. Its competing phases and elements may have used any of our builds. Put on one zero, their energies agreed within 0.13 meV per atom in nine of ten, but about one magnetic run in fifty ended in another state."}}, "run_times": {"relaxation_and_ground_state": ["The learned potential PET-MAD, first guess at the structure, which DFT may not use (14 atoms): 9 s on 4 vCPUs (Intel Xeon).", "r²SCAN+rVV10 single point, 2 runs (14 atoms): 33 s (3×3×3 k-mesh, spin-polarised) and 48 s (96 k-points) on 4 vCPUs (Intel Xeon).", "r²SCAN+rVV10 relaxation (14 atoms, 3×3×3 k-mesh, 5 steps): 6 s on 16 vCPUs (AMD EPYC).", "r²SCAN+rVV10 single point with band energies (14 atoms, 3×3×3 k-mesh, bands at 44 k-points): 9 s on 16 vCPUs (AMD EPYC).", "r²SCAN+rVV10 single point with band energies (14 atoms, 3×3×3 k-mesh, bands at 3 k-points): 28 s on 4 vCPUs (Intel Xeon).", "Together these used 12 vCPU-minutes."]}}